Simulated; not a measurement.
{"film": "amorphous SiO₂ of ordinary density, built by bond switching", "guest": "Pb", "charge": "+1", "method": "Plane-wave PAW DFT in our DFT code, at Γ, in fixed periodic cells with one added atom of the guest. Many starts were proposed by a learned potential, and r²SCAN found every structure here, with a cutoff of 330 eV, coarse grids and a held total spin. Energies are single points at those structures, with a free spin and the program's search for lower electronic states, in r²SCAN, r²SCAN+rVV10 and PBEsol at 570 eV, and in HSE06 and DD-PBE0 at 510 eV. (The cutoffs are smooth, and the program's warnings quote their upper ends, 10% higher.) Another method may prefer another site, spin or path than r²SCAN's. DD-PBE0 is PBE0 with 1/ε∞ of exact exchange, here 0.47. A full shell with a wide gap was tested for a magnetic state only in r²SCAN. There is no spin–orbit coupling, and no thermal or zero-point term. A cell's highest filled and lowest empty Kohn–Sham levels are given where they lie at the guest, shifted for its images, which can put them outside the gap.", "cells": "The film is modelled by 5 periodic cells, with no surface, which were chosen from 12 for a low energy and a wide gap. Each was built from chosen groups, with no dangling bond, by Wooten, Winer and Weaire's bond switching on our own rough springs, at a chosen 2.2 g/cm³, so its chemistry is assumed, and a deposited film has more defects. The learned potential PET-MAD-S 1.6 then relaxed each, with or without a brief anneal, and kept whichever of 50 or more local disturbances lowered it, and r²SCAN+rVV10 relaxed it to zero stress. This record uses 2 of them.", "check_against_measurements": "This film and charge haven't been checked. In the method's main check, which it missed, singly charged ions' barriers in SiO₂ and As₂Se₃ were about a quarter too low. Six looser comparisons were from 56% too low to 31% too high, and four disputed or doubtful measurements were missed by factors of 2 to 9.", "known_errors": "Cells' barriers scatter by a median 21% of their mean. A missed chain leaves a barrier too high, and a missed site too low. Searched twice as hard from another seed, 11 barriers under 2.8 eV moved by a mean of 7% (37% at worst). Higher ones are usually too high: 11 moved by a mean of 12% (39% at worst), mostly downwards. The RPA, at r²SCAN's structures, differed from 113 full shells' barriers by a mean of 4%, and VASP's r²SCAN from 14 barriers by 1%. In cells four times as large, 9 barriers at charge +1 moved by a mean of 1.4%, and 3 other saddles weren't found again. Real films have rarer and deeper traps, and other defects, than a few small cells do.", "film_alone": {"atoms_in_a_cell": {"Si": 36, "O": 72}, "density_g_per_cm3": 2.27, "r²SCAN_permittivity_at_Γ_as_a_median_of_three_cells": {"static": 3.81, "optical": 2.13}, "gap_at_Γ_eV": {"r²SCAN": 6.45, "r²SCAN+rVV10": 6.32, "PBEsol": 5.72, "HSE06": 7.55, "DD-PBE0": 10.63}}, "definitions": "A cell's barrier is the highest top on the lowest chain of hops found that takes the guest from its lowest site to a site at least 10 Å away, and counts from the lowest site. The search, in r²SCAN, pulled the guest from the low sites in many directions, ran elastic bands between some of them, converged the saddles that mattered, and relaxed to both sides of each. The other methods were run only at the first site and r²SCAN's one or two highest tops, so they can miss their own highest. It's that atom's own barrier, with no field and no other defect. The charge is the whole cell's, and the barrier has no correction for its images. The film's strain energy is that of its atoms as they stand, with the guest taken away, over the untouched film. Its lasting change compares the last site with the first, each emptied and relaxed. Two of the film's atoms count as bonded up to 0.33 Å over their covalent radii's sum, unless both are Si, Ge, B or P and they share two or more N, O or C neighbours. A bond is listed as broken or made only if their distance also changes by over 0.5 Å, and a metal's contacts with metals, Si or Ge aren't listed.", "this_charge's_mean_energy_over_the_stablest_at_mid-gap_eV": {"r²SCAN": 0.0, "HSE06": 0.0}, "mean_barrier_eV": {"r²SCAN": 0.84, "r²SCAN+rVV10": 0.82, "PBEsol": 0.72, "HSE06": 0.89, "DD-PBE0": 0.83}, "methods_spread_percent_of_r²SCAN's": 20, "methods_agree_on_the_cells'_order": true, "rates": {"about": "log₁₀ of the rate a second of such a move, from each method's mean barrier, with an assumed prefactor of 10¹³ a second, no field, and the film and the charge unchanged. An error of 0.2 eV is 1.5 powers of ten at 400 °C.", "100 °C": {"r²SCAN": 1.7, "r²SCAN+rVV10": 1.9, "PBEsol": 3.3, "HSE06": 1.0, "DD-PBE0": 1.8, "r²SCAN's_slowest_and_fastest_cells": [-2.9, 6.1]}, "400 °C": {"r²SCAN": 6.7, "r²SCAN+rVV10": 6.9, "PBEsol": 7.6, "HSE06": 6.3, "DD-PBE0": 6.8, "r²SCAN's_slowest_and_fastest_cells": [4.2, 9.2]}}, "by_cell": {"cell 1": {"search": "252 pulls and 3 bands met 38 sites and 10 converged saddles, in 3,899 force calls, of which the last 3,621 gained little or nothing.", "barrier_eV": {"r²SCAN": 0.51, "r²SCAN+rVV10": 0.48, "PBEsol": 0.43, "HSE06": 0.59, "DD-PBE0": 0.51}, "r²SCAN": {"lowest_site": {"film's_bonds_changed": "none", "neighbours_Å": "O 2.58", "guest's_Bader_charge_e": 0.88, "cell's_moment_μB": 1.0, "guest's_Hirshfeld_moment_μB": 0.81, "highest_filled_level": {"over_the_film's_valence_edge_eV": 2.48, "share_on_the_guest": 0.76}, "lowest_empty_level": {"over_the_film's_valence_edge_eV": 4.07, "share_on_the_guest": 0.63}, "film's_strain_energy_eV": 0.34, "atoms_within_3.6_Å_of_the_guest_xyz": "O 1.24 -1.75 -1.44; O -1.80 0.15 -2.06; O 2.19 -0.93 2.19; O -1.21 -2.36 -1.98; O -0.87 2.63 -2.05"}, "highest_top": {"distance_from_the_lowest_site_Å": 2.6, "film's_bonds_changed_since_then": "none", "neighbours_Å": "O 2.48, O 2.55", "guest's_Bader_charge_e": 0.84, "cell's_moment_μB": 1.0, "guest's_Hirshfeld_moment_μB": 0.78, "highest_filled_level": {"over_the_film's_valence_edge_eV": 3.09, "share_on_the_guest": 0.72}, "lowest_empty_level": {"over_the_film's_valence_edge_eV": 4.4, "share_on_the_guest": 0.58}, "film's_strain_energy_eV": 0.47, "atoms_within_3.6_Å_of_the_guest_xyz": "O 0.59 -0.26 -2.40; O 0.36 2.53 0.05; O -2.16 -0.21 1.82; O 0.07 0.06 3.13; O -1.14 2.18 2.12; Si -1.38 0.76 2.88; O -2.43 -2.23 0.08; O -1.23 -2.22 -2.14; Si 0.16 -1.80 -2.82; O 1.61 2.17 -2.14; Si 0.81 1.19 -3.17; Si -0.44 3.33 1.25; Si -2.71 -1.73 1.60"}, "hops": [{"top_eV": 0.51, "neighbours_at_the_top_Å": "O 2.48, O 2.55", "next_site_eV": 0.15, "neighbours_there_Å": "O 2.67", "guest_moves_Å": 6.0, "film's_largest_move_Å": 0.2, "lesser_sites_passed": 4}, {"top_eV": 0.41, "neighbours_at_the_top_Å": "O 2.57", "next_site_eV": 0.24, "neighbours_there_Å": "O 2.62, O 2.72", "guest_moves_Å": 5.9, "film's_largest_move_Å": 0.2, "lesser_sites_passed": 3}], "film's_bonds_changed_at_the_end": "none", "lasting_change_in_the_film_eV": 0.0}}, "cell 2": {"search": "241 pulls and 5 bands met 34 sites and 5 converged saddles, in 4,448 force calls, of which the last 3,695 gained little or nothing.", "barrier_eV": {"r²SCAN": 1.18, "r²SCAN+rVV10": 1.16, "PBEsol": 1.0, "HSE06": 1.2, "DD-PBE0": 1.15}, "r²SCAN": {"lowest_site": {"film's_bonds_changed": "none", "neighbours_Å": "O 2.63, O 2.65", "guest's_Bader_charge_e": 0.88, "cell's_moment_μB": 1.0, "guest's_Hirshfeld_moment_μB": 0.75, "highest_filled_level": {"over_the_film's_valence_edge_eV": 2.82, "share_on_the_guest": 0.7}, "lowest_empty_level": {"over_the_film's_valence_edge_eV": 4.28, "share_on_the_guest": 0.62}, "film's_strain_energy_eV": 0.34, "atoms_within_3.6_Å_of_the_guest_xyz": "O -1.46 2.19 0.15; O 1.45 -2.03 -0.89; O 0.27 1.03 -2.55; O -1.91 0.85 2.30; O 2.27 -1.57 1.62; O 0.13 -1.37 -3.08; Si -2.63 1.84 1.24; O -2.91 0.02 -1.86; Si 2.69 -2.22 0.19; O 0.51 3.28 -1.21; Si -0.52 3.52 0.02"}, "highest_top": {"distance_from_the_lowest_site_Å": 6.8, "film's_bonds_changed_since_then": "none", "neighbours_Å": "O 2.45, O 2.54, O 2.56, O 2.59", "guest's_Bader_charge_e": 0.82, "cell's_moment_μB": 1.0, "guest's_Hirshfeld_moment_μB": 0.74, "highest_filled_level": {"over_the_film's_valence_edge_eV": 3.17, "share_on_the_guest": 0.69}, "lowest_empty_level": {"over_the_film's_valence_edge_eV": 4.81, "share_on_the_guest": 0.63}, "film's_strain_energy_eV": 0.77, "atoms_within_3.6_Å_of_the_guest_xyz": "O -1.17 -1.88 -1.04; O 0.44 2.43 -0.59; O 0.62 -2.37 0.76; O -0.72 0.87 -2.33; O 0.67 1.75 2.09; O 0.72 -0.67 2.74; Si 0.28 2.88 1.01; Si -0.36 -3.09 -0.30; Si -0.54 2.44 -1.91; Si 1.46 -1.95 2.07; Si 0.73 0.80 3.41; O 2.90 -1.50 1.50"}, "hops": [{"top_eV": 0.42, "neighbours_at_the_top_Å": "O 2.56", "next_site_eV": 0.23, "neighbours_there_Å": "O 2.63, O 2.72", "guest_moves_Å": 5.3, "film's_largest_move_Å": 0.2, "lesser_sites_passed": 3}, {"top_eV": 1.18, "neighbours_at_the_top_Å": "O 2.45, O 2.54, O 2.56, O 2.59", "next_site_eV": 0.25, "neighbours_there_Å": "O 2.58, O 2.61", "guest_moves_Å": 4.8, "film's_largest_move_Å": 0.2}, {"top_eV": 0.6, "neighbours_at_the_top_Å": "O 2.56", "next_site_eV": 0.32, "neighbours_there_Å": "O 2.71", "guest_moves_Å": 2.7, "film's_largest_move_Å": 0.2}], "film's_bonds_changed_at_the_end": "none", "lasting_change_in_the_film_eV": 0.0}}}, "run_times": ["further relaxations at one charge, in r²SCAN at the searches' cutoff, in our DFT code, 2 runs (109 atoms): 77 to 82 s each on one H100.", "a stretch of the search for hops, in r²SCAN at the searches' cutoff, in our DFT code, 2 runs (109 atoms): 911 to 1,058 s each on one H100.", "single points in r²SCAN, with the search for lower states, in our DFT code, 4 runs (108 to 109 atoms): 86 to 548 s each on 8 vCPUs (AMD EPYC 9755).", "single points in r²SCAN, then r²SCAN+rVV10, then PBEsol, with the search for lower states, in our DFT code, 5 runs (109 atoms): 182 to 274 s each on 8 vCPUs (AMD EPYC 9755).", "single points in HSE06, then DD-PBE0, with the search for lower states, in our DFT code, 5 runs (109 atoms): 23 to 35 s each on one H100.", "relaxations of the film with the guest taken out, in r²SCAN at the searches' cutoff, in our DFT code, 2 runs (108 atoms): 118 to 130 s each on 4 vCPUs (AMD EPYC 9755).", "bands that could complete a lower chain, in r²SCAN at the searches' cutoff, in our DFT code (109 atoms): 23 s on one H100."]}